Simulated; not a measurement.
{"formula": "GaAlAs2", "space_group": "R3m", "property": "core-level shift in X-ray photoemission", "of": {"line": "Al 2p", "reference": "aluminium, in space group 225"}, "method": {"name": "r²SCAN without spin–orbit coupling, with a core electron taken out of one atom in a supercell of 64 atoms, and the valence electrons relaxed (ΔSCF). Our own script subtracts the reference crystal's result", "program": "VASP 6.6.1, with our DFT code and pydefect 0.10.1 for a charged supercell's images", "known_error": "In our tests on 31 lines of mostly covalent crystals with a gap and no oxygen or halogen, it missed the measured shifts by 0.3 eV on average, usually too high, and by about 0.9 in diamond, AlN and ZnS, while in ionic oxides most shifts were about 1 eV too high."}, "notes": ["The hole leaves the supercell charged. The screening part includes a correction of +0.18 eV for its periodic images, with the electrons' permittivity of 9.7 to 9.9 that our DFT code gives in r²SCAN.", "Counted from the valence band's top, as the known error's measurements of such crystals are too, a shift tells as much of that top as of the atom's charge. Counted from the Fermi level, as most spectra are, the line would lie higher by up to that top's real distance from the conduction band. The top is r²SCAN's, whose error differs between kinds of state, so a small shift between two crystals with unlike tops may be the functional's.", "A positive shift is a higher binding energy than the reference's. The initial-state part is from the level's depth in the ground state, and the screening part is positive where the hole is screened less well than in the reference. Satellites, vibrations and surfaces are left out.", "The level's depth is from the crystal's own cell, and the screening part from two runs of the supercell with the same settings, with the hole and without. There the hole's atom is a species of its own, and the others may have softer PAW files.", "The reference was calculated at its measured structure.", "The remaining notes are on the crystal's structure and ground state.", "The gap in r²SCAN is typically 20 to 30% too narrow, by our tests."], "values": {"binding_energy_from_the_valence_band_top_eV": 72.81, "binding_energy_shift_eV": 0.11, "initial_state_part_eV": -0.5, "screening_part_eV": 0.61, "counted_from": "the valence band's top", "reference_counted_from": "the Fermi level"}, "structure": {"cell": {"a": 4.012, "c": 19.652}, "sites": [["Ga", "3a", 0, 0, 0], ["Al", "3a", 0, 0, 0.4995], ["As", "3a", 0, 0, 0.125], ["As", "3a", 0, 0, 0.6247]], "relaxed_in": "r²SCAN", "starting_structure": "a calculated one from the Materials Project"}, "ground_state": {"method": "r²SCAN", "program": "our DFT code", "energy_above_hull_meV_per_atom": 3, "magnetic_order": "none"}, "run_times": {"this_property": ["Our DFT code, r²SCAN DFPT permittivity and Born charges with their ground state (4 atoms, 196 k-points, 1,323-point k-mesh for the density and further k-points of its own for the field's response): 60 s on 4 vCPUs (AMD EPYC).", "pydefect, image-charge correction: 2 s on 4 vCPUs (AMD EPYC).", "Its runs, timed or not, include those on its reference."]}}